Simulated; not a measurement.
{"formula": "Pb2ZrTiO6", "space_group": "R3m", "property": "point defect", "of": {"defect": "Nb on Zr's site"}, "method": {"name": "HSE06 supercell at one k-point, with the atoms relaxed from where r²SCAN left them after a search in PBEsol, and corrected for its size, with r²SCAN's changes of energy in a larger supercell of 130 atoms", "program": "VASP 6.6.1, with our DFT code for the band gap and the permittivities, and pydefect 0.10.1 for the correction", "known_error": "Twenty donors' levels were 0.13 eV from measured ones on average, but the eight deeper than 0.1 eV were 0.3 off and the worst 1.2; those tests had no larger supercell and no relaxation in the hybrid."}, "notes": ["Charges from +1 to −1 were calculated, in a supercell of 60 atoms whose images lie 10.0 Å apart. There, at one mean-value k-point, away from Γ, VASP relaxed twelve defect structures with PBEsol, and then, with r²SCAN, the best at each charge that the defect held. A relaxation stops, often at its first step in the second functional, once it is predicted to gain under 4 meV more in the first or 8 meV in the second, and that gain is counted. One that runs out of steps may have up to 50 meV left. The size correction (after Kumagai and Oba) uses a static permittivity of 30 to 171 by axis.", "Where Nb has a partly filled d or f shell, its levels are less sure, since its starting structures and spins are r²SCAN's, and a hybrid too can misplace such a shell.", "Each charge's spin was chosen in PBEsol, at a k-point that splits degenerate levels, so a higher one may be the true one. Only the nearest neighbours are listed, so longer bonds may be left out.", "The remaining notes are on the crystal's structure and ground state.", "In a wide-gap oxide of Ti, V, Nb, Ta, Mo or W, the gap in r²SCAN is typically 0 to 15% below the measured edge of absorption, by our tests."], "caution": "Some of these results are doubtful; see the notes after them.", "structure": {"cell": {"a": 5.735, "c": 14.245}, "sites": [["Pb", "3a", 0, 0, 0], ["Pb", "3a", 0, 0, 0.4975], ["Zr", "3a", 0, 0, 0.7296], ["Ti", "3a", 0, 0, 0.2297], ["O", "9b", 0.1667, 0.8333, 0.2936], ["O", "9b", 0.1768, 0.8232, 0.7987]], "relaxed_in": "r²SCAN", "starting_structure": "a calculated one from the Materials Project"}, "values": {"host_band_gap_eV": 3.9, "stable_charges": [1, 0, -1], "transition_levels": [{"charges": "+1/0", "above_valence_band_eV": 3.28, "below_conduction_band_eV": 0.62}, {"charges": "0/-1", "above_valence_band_eV": 3.48, "below_conduction_band_eV": 0.42}], "capture_of_a_carrier": {"charge_before": 0, "captures": "hole", "zero_phonon_line_eV": 3.28, "relaxation_energy_eV": 1.0, "mean_phonon_energy_meV": 73, "huang_rhys_factor": null, "classical_barrier_to_nonradiative_capture_eV": 1.29, "emission_peak_if_radiative_eV": 2.28, "emission_width_at_300_K_eV": 0.68}}, "ground_state": {"method": "r²SCAN", "program": "our DFT code", "energy_above_hull_meV_per_atom": 31, "magnetic_order": "none"}, "notes_on_the_results": {"notes": ["VASP then relaxed the perfect cell and four of the defect's structures in HSE06, on the same lattice. The perfect cell's atoms moved by up to 0.03 Å, which gained 0.04 eV, and the defect's structures were given the same moves beforehand. The valence-band top is the perfect cell's highest level, moved by r²SCAN's step from its k-point to the true top. The gap of 3.90 eV is HSE06's by our DFT code on r²SCAN's structure, plus the 0.02 eV by which relaxing widened it at the cell's k-point. These values leave out spin–orbit coupling, which narrows the ground state's gap by 0.04 eV.", "With r²SCAN, VASP also relaxed the states that are stable or nearly so in a larger supercell, of 130 atoms whose images lie 12.8 Å apart, and corrected them likewise. That changed their energies by +0.02 eV at +1, +0.04 eV at 0 and +0.02 eV at −1. HSE06 wasn't run in that cell, and its energies at those charges are given the same changes.", "As the Fermi level rises through the gap, the defect's charge goes from +1 to 0, then −1. (+1/0) lies 3.28 eV above the valence-band top and 0.62 eV below the conduction-band bottom. (0/−1) lies 3.48 eV above the valence-band top and 0.42 eV below the conduction-band bottom.", "Counting from the valence-band top, the study from r²SCAN's energies, in HSE06's gap of 3.88 eV on r²SCAN's structure, has (+1/0) at 3.26 eV; (0/−1) at 3.30 eV.", "At a charge of +1, it has 6 O at 1.89 to 2.19 Å, where Zr had 6 O at 2.00 to 2.22 Å. At a charge of 0, with one unpaired electron and 75% of the atoms' spin on one Nb, it has 6 O at 1.85 to 2.24 Å, where Zr had 6 O at 2.00 to 2.22 Å. At a charge of −1, with two unpaired electrons and 66% of the atoms' spin on one Nb, it has 6 O at 2.03 to 2.18 Å, where Zr had 6 O at 2.00 to 2.22 Å.", "The defect's own relaxation in HSE06 gained 0.01 eV at +1, 0.02 eV at 0 and 0.15 eV at −1.", "At a charge of 0 the defect can capture a hole from the valence-band top, which frees 3.28 eV. The atoms then move, by 6.9 amu^½ Å in mass-weighted distance, and give 1.00 eV to phonons, so the emission peaks at 2.28 eV. Of that relaxation, 0.35 eV is the correction for the cell's size, mostly for the ions' polarisation beyond it. The motion and its forces are only those within the cell. By the forces that set off that motion, the phonons' mean energy is 73 meV, and so the Huang–Rhys factor is 14. That makes the band 0.64 eV wide at half its height in the cold, and 0.68 eV at 300 K. The two states' parabolas cross 1.3 eV up, which is the classical barrier to capture without light. Any error in HSE06's gap passes into these energies. Stiff modes rule the phonons' mean energy, and far softer ones the atoms' motion, so that Huang–Rhys factor can't be trusted. In our one test, HSE06 put the emission of C in GaN 0.6 eV too low.", "The charge 0 is stable by only 0.10 eV, which is within this method's error, so it may not be stable at all. In such a compound of Pb and Ti, HSE06's gap may be too wide as well as too narrow, and the levels' depths err with it.", "The remaining notes are on the crystal's structure and ground state.", "Another structure of this formula, one from the Materials Project in space group P4mm, lies 10 meV per atom below the crystal."]}, "run_times": {"this_property": ["Our DFT code, r²SCAN single point (10 atoms, 4×4×4 k-mesh): 6 s on 4 vCPUs (AMD EPYC).", "Our DFT code, HSE06 single point with band energies (10 atoms, 50 k-points, bands at 3 k-points): 34 s on 16 vCPUs (AMD EPYC).", "Our DFT code, r²SCAN single point with band energies (10 atoms, 5×5×5 k-mesh, bands at 4 k-points): 7 s on 4 vCPUs (AMD EPYC).", "Our DFT code, r²SCAN DFPT Γ-point phonons, permittivity and Born charges with their ground state (10 atoms, 4×4×4 k-mesh, 4×4×4 k-mesh for the density and further k-points of its own for the field's response): 17 s on 16 vCPUs (AMD EPYC).", "Our DFT code, r²SCAN DFPT Γ-point phonons with their ground state (10 atoms, 320 k-points): 36 s on 16 vCPUs (AMD EPYC).", "pydefect, finite-size charge corrections, 26 runs: 2 to 4 s each on 4 vCPUs, summing to 65 s.", "Its runs, timed or not, include those on the perfect crystal, and the semilocal search for the defect's structures."]}}